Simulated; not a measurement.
{"formula": "LaGa2Ge", "space_group": "P4/mmm", "property": "electric field gradients and quadrupole couplings", "method": {"name": "r²SCAN", "program": "dft", "known_error": "In our tests on 74 crystals, 83 quadrupole couplings of various elements lay typically 10% from the measured ones, and within 25% four times in five, though small ones can be far off."}, "notes": ["The gradients are for atoms at rest. Vzz is the tensor's principal value of largest size. A coupling is the size of eQVzz/h, for the isotope's tabulated quadrupole moment Q (Stone, IAEA, INDC(NDS)-0833, 2021)."], "caution": "Some of these results are doubtful; see the notes after them.", "values": {"sites": {"La": {"Vzz_1e21_V_per_m2": 2.84, "asymmetry": 0.0, "isotope": "139La", "quadrupole_coupling_size_MHz": 14.1, "highest_NQR_line_MHz": 3.03}, "Ga": {"Vzz_1e21_V_per_m2": 5.69, "asymmetry": 0.5, "Vzz_axis": "at right angles to c", "isotope": "69Ga", "quadrupole_coupling_size_MHz": 23.5, "highest_NQR_line_MHz": 12.2}, "Ge": {"Vzz_1e21_V_per_m2": 14.9, "asymmetry": 0.0, "isotope": "73Ge", "quadrupole_coupling_size_MHz": 70.8, "highest_NQR_line_MHz": 11.8}}}, "structure": {"cell": {"a": 4.388, "c": 4.563}, "sites": [["La", "1a", 0, 0, 0], ["Ga", "2e", 0, 0.5, 0.5], ["Ge", "1c", 0.5, 0.5, 0]], "relaxed_in": "r²SCAN", "starting_structure": "a calculated one from the Alexandria database"}, "ground_state": {"method": "r²SCAN", "program": "dft", "energy_above_hull_meV_per_atom": 196, "magnetic_order": "none"}, "notes_on_the_results": {"notes": ["By Löwdin's projections, Ga's p orbital along the axis of Vzz holds 0.53 electrons, and the two across it 0.64 each on average. These counts move charge from anions to cations, so they compare only between sites with like neighbours, and to about 0.03 electron. In our tests an imbalance of under 0.2 electron followed the gradient poorly.", "At La and Ge, a coarser mesh of k-points may change the gradient by up to a quarter, or by 0.04 × 10²¹ V/m² where it is small."]}, "run_times": {"this_property": ["r²SCAN single point with electric field gradients (4 atoms, 11,016 k-points): 14 s on 16 vCPUs (AMD EPYC).", "r²SCAN single point with electric field gradients (4 atoms, 4,394 k-points): 38 s on 4 vCPUs (Intel Xeon).", "r²SCAN single point (4 atoms, 2,420 k-points): 40 s on 4 vCPUs (Intel Xeon).", "Together these used 8.9 vCPU-minutes."]}}